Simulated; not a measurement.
{"formula": "Ba2RhAg", "space_group": "P2_1/m", "property": "optical response and colour of a metal", "method": {"name": "r²SCAN", "program": "dft", "known_error": "In our tests on 21 metals, its reflectance near 633 nm missed the measured one by 4 percentage points in the median, but by 19 to 28 in copper, TiN and AuAl₂, and in an earlier test by 38 in VN."}, "notes": ["The spectrum is that of independent particles, without local fields or spin–orbit coupling. The free electrons' damping isn't calculated, but taken as 0.1 eV. The transitions between bands are smeared by 0.1 eV, and their lifetimes, which would smooth peaks and dips, are left out.", "A reflectance is a flat surface's at normal incidence, and the colour is that of its mirror reflection in daylight. They and ε are means over polarisations. The film is free-standing and has that mean ε, and the sunlight is AM1.5G. The sphere is far smaller than the wavelength, and a value for a range is a mean over photon energy.", "r²SCAN puts the filled d bands of Ag too high, so any transitions from them begin too low, in a true metal by some tenths of an eV.", "The lowest plasmon is taken as the first energy at which ε₁ rises through zero with an ε₂ under 2, or under 5 if that zero is sharp. The strongest peak of energy loss can lie far higher."], "values": {"unscreened_plasma_energy_of_free_electrons_eV": 1.82, "least_unscreened_plasma_energy_over_polarisations_eV": 1.48, "polarisation_of_plasmon_and_onset": "in the direction in which the crystal conducts best", "lowest_plasmon_eV": 7.93, "interband_onset_eV": null, "reflectance_percent": {"450 nm": 51, "550 nm": 48, "633 nm": 49, "650 nm": 49}, "permittivity_at_633_nm": {"ε1": 2.1, "ε2": 17}, "interband_ε2": {"0.5 eV": 32, "0.75 eV": 28, "1 eV": 23, "1.25 eV": 20, "1.5 eV": 19, "2 eV": 17, "3 eV": 11, "5 eV": 3.1}, "colour_CIELAB": {"L*": 75, "a*": 2, "b*": -3, "C*": 3}, "sunlight_absorbed_by_an_opaque_piece_percent": 49, "daylight_through_a_10_nm_film_percent": 29, "width_of_hyperbolic_range_eV": 0.0, "absorption_of_a_small_sphere_in_water_um2_per_um3": {"400 to 700 nm": 17, "700 to 1350 nm": 5.9}, "mean_interband_ε2_from_800_to_2500_nm": 24}, "structure": {"cell": {"a": 6.567, "b": 4.538, "c": 9.033, "beta": 110.61}, "sites": [["Ba", "2e", 0.2219, 0.25, 0.4467], ["Ba", "2e", 0.2285, 0.25, 0.9146], ["Rh", "2e", 0.626, 0.25, 0.281], ["Ag", "2e", 0.6415, 0.25, 0.7844]], "relaxed_in": "r²SCAN", "starting_structure": "a calculated one from the Alexandria database"}, "ground_state": {"method": "r²SCAN", "program": "dft", "energy_above_hull_meV_per_atom": 23, "magnetic_order": "none"}, "notes_on_the_results": {"notes": ["The free electrons' plasma energy is 1.82 eV (2.3 along b, 1.5 at 42° from a and 1.5 at 21° from c). The plasmon is given for light polarised in the direction in which the crystal conducts best. That polarisation's ε₁ first rises through zero at 0.37 eV, but with an ε₂ of 59 that is too damped to count as a plasmon. The lowest zero that is sharp, or has little loss, is the plasmon at 7.93 eV.", "For light polarised in the direction in which the crystal conducts best, the ε₂ of the transitions between bands is already over 1 at 0.3 eV, the lowest energy that is looked at, so no onset is given. A clear window, in which it stays under 1 just above the plasmon, is looked for only where the plasmon lies under 5 eV.", "At 633 nm, by axis, ε is −2.1 + 18i along b, 3.0 + 16i at 28° from c and 5.5 + 17i at 48° from a. Depending on the polarisation, the reflectance runs from 46 to 55%, a contrast of 8 points by the unrounded values.", "Between 0.5 and 5 eV, a small sphere of it in water absorbs with its most prominent peak at 4.16 eV, where its cross-section for each volume is 130 μm² per μm³ and ε is −3.0 + 2.1i for the polarisation that absorbs most. The sphere's plasmon needs ε₁ near −3.5 and a small ε₂.", "From 1.44 eV to 2.78 eV, ε₁ is negative for one polarisation and positive for another, and that is the widest of several such stretches. But to count as hyperbolic it has to be larger in size than ε₂ in both, and no such range is 0.05 eV wide. Within that stretch it comes nearest at 2.34 eV, where ε is −3.1 + 16i along b and 2.8 + 14i at 10° from c."]}, "run_times": {"this_property": ["r²SCAN single point with independent-particle optics (8 atoms, 240 k-points, 120-point k-mesh for the optics, 155 bands, k·p interpolation between the k-points): 2.0 min on 4 vCPUs (AMD EPYC)."]}}